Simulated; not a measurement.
{"formula": "MgSe", "space_group": "P6_3mc", "property": "point defect", "of": {"defect": "interstitial H"}, "method": {"name": "HSE06 supercell at one k-point, with the atoms held where r²SCAN+rVV10 left them after a search in PBEsol, and corrected for its size", "program": "VASP 6.6.1, with our DFT code for the band gap and the permittivities, and pydefect 0.10.1 for the correction", "known_error": "Hydrogen's levels were 0.09 eV from measured ones on average in eight semiconductors, though in wide gaps it came out deep where a shallow state is also seen."}, "notes": ["Charges from +1 to −1 were calculated, in a supercell of 48 atoms whose images lie 10.8 Å apart. There, at one mean-value k-point, away from Γ, VASP relaxed eleven defect structures with PBEsol, and then, with r²SCAN+rVV10, the best at each charge that the defect held. A relaxation stops, often at its first step in the second functional, once it is predicted to gain under 4 meV more in the first or 8 meV in the second, and that gain is counted. One that runs out of steps may have up to 50 meV left. The size correction (after Kumagai and Oba) uses a static permittivity of 6.5 to 7.0 by axis.", "Only the nearest neighbours are listed, so longer bonds may be left out.", "The remaining notes are on the crystal's structure and ground state.", "A real form can lie above another if it is made at high pressure or temperature. DFT can also misrank two forms, as r²SCAN puts rutile above anatase, and hcp Co above bcc.", "The gap in r²SCAN+rVV10 is typically 20 to 30% too narrow, by our tests."], "caution": "Some of these results are doubtful; see the notes after them.", "values": {"host_band_gap_eV": 3.69, "stable_charges": [1, -1], "transition_levels": [{"charges": "+1/-1", "above_valence_band_eV": 2.19, "below_conduction_band_eV": 1.49}]}, "structure": {"cell": {"a": 4.208, "c": 6.791}, "sites": [["Mg", "2b", "1/3", "2/3", 0], ["Se", "2b", "1/3", "2/3", 0.3787]], "relaxed_in": "r²SCAN+rVV10", "starting_structure": "a calculated one from the Materials Project"}, "ground_state": {"method": "r²SCAN+rVV10", "program": "our DFT code", "energy_above_hull_meV_per_atom": 19, "magnetic_order": "none"}, "notes_on_the_results": {"notes": ["VASP then ran HSE06 on three of the defect's structures and on the perfect cell, with the atoms held. Those are the states that were stable in r²SCAN or might become so, and the hybrid hasn't tested any other charge. The valence-band top is the perfect cell's highest level, moved by r²SCAN's step from its k-point to the true top, and the gap of 3.7 eV is HSE06's by our DFT code.", "As the Fermi level rises through the gap, the defect's charge goes from +1 to −1. (+1/−1) lies 2.19 eV above the valence-band top and 1.49 eV below the conduction-band bottom. It takes more than one electron at once (negative U), and there the charge 0 lies 0.74 eV higher.", "Counting from the valence-band top, the study from r²SCAN+rVV10's energies, in the same gap, has (+1/−1) at 2.09 eV.", "At a charge of +1, it has 1 Se at 1.48 Å, and one Mg atom has moved 1.3 Å away from it. At a charge of −1, it has 3 Mg at 2.03 Å.", "HSE06 often makes so wide a gap too narrow, by a few tenths of an eV or, in the widest, by over 2 eV, so levels may lie further from one edge or both than is given, and one just inside the true gap may be missed.", "The remaining notes are on the crystal's structure and ground state.", "The crystal lies 19 meV per atom above another structure of this formula, a measured one (COD 9008673) in space group Fm-3m."]}, "run_times": {"this_property": ["Our DFT code, r²SCAN single point, 2 runs (4 atoms): 3 s (144 k-points) and 4 s (486 k-points) on 4 vCPUs (AMD EPYC).", "Our DFT code, r²SCAN single point with band energies, 3 runs (4 atoms): from 2 s (144 k-points, bands at 3 k-points) to 5 s (144 k-points, bands at 64 k-points) on 4 vCPUs (AMD EPYC), summing to 10 s.", "Our DFT code, HSE06 single point with band energies (4 atoms, 75 k-points, bands at 1 k-point): 11 s on 16 vCPUs (Intel Xeon).", "Our DFT code, r²SCAN DFPT Γ-point phonons, permittivity and Born charges with their ground state (4 atoms, 144 k-points, 144-point k-mesh for the field's response in a reduced basis): 48 s on 4 vCPUs (AMD EPYC).", "pydefect, finite-size charge corrections, 13 runs: 2 to 3 s each on 4 vCPUs, summing to 28 s.", "Its runs, timed or not, include those on the perfect crystal, and the semilocal search for the defect's structures."]}}